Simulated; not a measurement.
{"formula": "Ca3SiO5", "space_group": "R3m", "property": "surface energy and band edges", "of": {"face": "(0 0 0 1)", "terminations": ["O, with O at 0.33 Å and 3 Ca at 1.52 Å beneath it as cut", "3 O, with 3 Ca at 0.42 Å beneath it as cut"]}, "method": {"name": "r²SCAN on a slab", "program": "dft"}, "notes": ["The cut breaks 21.0 Ca–O (2.51 to 2.55 Å) bonds per nm², for the two new faces together.", "The slab's two sides differ, so its energy and stress are their means, and any pair of numbers is in the order of the terminations.", "The slab is bare and stoichiometric. A learned potential (PET-OMat) chose its cut.", "The remaining notes are on the crystal's structure and ground state.", "The gap in r²SCAN is typically 20 to 30% too narrow, by our tests."], "caution": "Some of these results are doubtful; see the notes after them.", "values": {"mean_surface_energy_J_per_m2": null, "ionisation_energy_eV": null, "electron_affinity_eV": null}, "structure": {"cell": {"a": 7.028, "c": 25.458}, "sites": [["Ca", "9b", 0.158, 0.842, 0], ["Ca", "9b", 0.1745, 0.8255, 0.5463], ["Ca", "9b", 0.1749, 0.8251, 0.7792], ["Si", "3a", 0, 0, 0.2274], ["Si", "3a", 0, 0, 0.4492], ["Si", "3a", 0, 0, 0.6608], ["O", "3a", 0, 0, 0.0657], ["O", "3a", 0, 0, 0.291], ["O", "3a", 0, 0, 0.3862], ["O", "3a", 0, 0, 0.5955], ["O", "3a", 0, 0, 0.8141], ["O", "3a", 0, 0, 0.9413], ["O", "9b", 0.1256, 0.8744, 0.6833], ["O", "9b", 0.2061, 0.7939, 0.8748], ["O", "9b", 0.2084, 0.7916, 0.1393]], "relaxed_in": "r²SCAN", "starting_structure": "a calculated one from the Materials Project", "slab": {"atoms": 162, "thickness_A": 25.5, "surface_cell": {"a": 7.03, "b": 12.17, "gamma": 90.0}}}, "ground_state": {"method": "r²SCAN", "program": "dft", "energy_above_hull_meV_per_atom": 60, "magnetic_order": "none"}, "notes_on_the_results": {"notes": ["As cut, the slab has an electric field inside, from a polar cut or from charge that passes between its sides, and it wasn't relaxed. Another termination of this face needn't have one. Such a field tilts a slab's levels, and makes its energy depend on its thickness. So its figures are unreliable, and none is given as a value.", "The remaining notes are on the crystal's structure and ground state.", "Another structure of this formula, one from the Materials Project in space group P-1, lies 44 meV per atom below the crystal."], "on_the_method": {"known_error": "None applies, since it gives no value."}}, "run_times": {"this_property": ["The learned potential PET-OMat, first guess at the structure, which DFT may not use (27 atoms): 12 s on 4 vCPUs (AMD EPYC).", "The learned potential PET-OMat, screening and relaxations of candidate slabs, 4 runs (at most 128 atoms): from 2.1 min (1 face) to 13 min (12 faces) on 16 vCPUs, summing to 28 min.", "r²SCAN single point, 18 runs: from 16 s (54 atoms, 18 k-points) to 30 min (135 atoms, 40 k-points, cell with vacuum) on 16 vCPUs (AMD EPYC), summing to 1.7 h.", "r²SCAN single point, 3 runs (162 atoms, cell with vacuum): from 18 min (40 k-points) to 26 min (24 k-points) on 32 vCPUs (AMD EPYC), summing to 63 min.", "r²SCAN single point, 3 runs: from 31 s (27 atoms, 36 k-points) to 69 s (54 atoms, 4 k-points, cell with vacuum) on 4 vCPUs (AMD EPYC), summing to 2.4 min.", "r²SCAN relaxation in a fixed cell, 3 runs (cell with vacuum): from 2.8 min (54 atoms, 6 k-points, 9 steps) to 12 min (108 atoms, 4 k-points, 11 steps) on 16 vCPUs (AMD EPYC), summing to 26 min.", "r²SCAN single point with band energies (81 atoms, 9 k-points, bands at 14 k-points, cell with vacuum): 3.5 min on 16 vCPUs (AMD EPYC).", "r²SCAN single point with band energies, 2 runs (27 atoms, bands at 1 k-point): 13 s (16 k-points) and 15 s (25 k-points) on 4 vCPUs (AMD EPYC).", "HSE06 single point, 2 runs: 37 s (27 atoms, 16 k-points) and 16 min (54 atoms, 4 k-points, cell with vacuum) on 16 vCPUs.", "Together these used 80 vCPU-hours.", "These runs were for 5 cuts of its faces together."]}}